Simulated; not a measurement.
{"formula": "BaAg2Ge2", "space_group": "I4/mmm", "property": "plasma frequency and Fermi velocity", "method": {"name": "r²SCAN", "program": "The DFT code and BoltzTraP2 26.3.1", "known_error": "In our tests on 28 metals, its plasma frequencies missed the measured ones by 13% in the median and were mostly too high, most of all in the magnets Fe and FeSn, at 1.7 and 2.6 times the measured."}, "notes": ["BoltzTraP2 interpolated the bands from 399 irreducible k-points. The sums over the Fermi surface are at 300 K, without spin–orbit coupling. The plasma frequency is Drude's, unscreened. All electrons are taken to have one mean free path λ, which isn't calculated. Correlations that make electrons heavier are left out."], "values": {"plasma_frequency_eV": 5.16, "rms_fermi_velocity_1e5_m_per_s": 8.17, "resistivity_times_mean_free_path_1e-16_ohm_m2": 15.4, "lowest_plasma_frequency_eV": 4.63, "highest_plasma_frequency_eV": 6.07, "resistivity_times_mean_free_path_along_best_axis_1e-16_ohm_m2": 11.6, "resistivity_times_mean_free_path_along_worst_axis_1e-16_ohm_m2": 18.3}, "structure": {"cell": {"a": 4.63, "c": 10.727}, "sites": [["Ba", "2a", 0, 0, 0], ["Ag", "4d", 0, 0.5, 0.25], ["Ge", "4e", 0, 0, 0.3831]], "relaxed_in": "r²SCAN", "starting_structure": "a measured one from the Crystallography Open Database"}, "ground_state": {"method": "r²SCAN", "program": "dft", "energy_above_hull_meV_per_atom": 17, "magnetic_order": "none"}, "notes_on_the_results": {"notes": ["The plasma frequency is 4.63 eV in the ab plane and 6.07 along c, with a root mean square of 5.16.", "The resistivity times λ is 18.3 × 10⁻¹⁶ Ω m² in the ab plane and 11.6 along c, with a harmonic mean of 15.4."]}, "run_times": {"this_property": ["r²SCAN single point with band energies, 4 runs (5 atoms, 400 k-points): from 7 s (bands at 161 k-points) to 19 s (bands at 320 k-points) on 4 vCPUs (AMD EPYC), summing to 50 s.", "r²SCAN single point with band energies (5 atoms, 400 k-points, bands at 399 k-points): 6 s on 16 vCPUs (AMD EPYC).", "BoltzTraP2, band interpolation and Boltzmann transport, 3 runs (5 atoms, 3 bands): from 6 s (399 irreducible k-points) to 8 s (66 irreducible k-points) on 4 vCPUs (AMD EPYC), summing to 21 s.", "Together these used 6.3 vCPU-minutes."]}}